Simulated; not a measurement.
{"pair": "He–Mg", "atomic_numbers": [2, 12], "series": ["Short-range repulsion between He and another atom", "Short-range repulsion between Mg and another atom"], "about": "The energy of two neutral atoms as they're pushed together, over that of the separate atoms in the same method. It sets how an ion scatters and slows in plasma etching, sputtering and implantation. Each value is that of the lowest electronic state found with the nuclei at rest. A real collision can be too fast to stay in that state, and can eject electrons, and in a solid the neighbours change the last few eV.", "method": "All-electron calculations in PySCF, spin-unrestricted, with scalar relativity (spin-free X2C), Gaussian nuclei, density fitting and no spin–orbit coupling. The basis is Dyall's uncontracted all-electron triple-zeta one, to which we added even-tempered diffuse functions, and d and f functions in its gaps. It has no counterpoise correction. Of the functionals, r²SCAN is the main one, and only ωB97M-V has a term for dispersion.", "search": "At each distance r²SCAN searched the spins and the numbers of filled σ, π, δ and φ orbitals, in the like double-zeta basis, with real orbitals and the symmetry C2v. It moved one electron at a time, tried the neighbouring distances' configurations and orbitals, and tried opposite spins on the two atoms. The other methods ranked up to twelve of its configurations within 2 eV of its lowest, in that basis. Its own lowest few and each of theirs were then run in the triple-zeta basis, where each method gives its lowest. They all start from r²SCAN's orbitals, so they can miss a state that it puts higher or lacks, as where Hartree–Fock would part the two spins further, or slide into another of the same symmetry. No solution's stability was tested, so one may be a saddle point, and too high. For each free atom, up to eight within 2 eV were run in every method. A d-block atom was also run from every high-spin filling of its s and d orbitals, and of their hybrids. Under about 100 eV, Hartree–Fock then made a like search of its own for the pair, and gives the lower of its two results. MP2 and CCSD(T) weren't run on that search's states.", "correlated_methods": "CCSD(T) is unrestricted MP2 in the triple-zeta basis, plus the difference between CCSD(T) and MP2 in the double-zeta one, without its highest empty orbitals. For the pair it's the lowest over the configurations that are lowest in r²SCAN, ωB97M-V or MP2. A run with an amplitude over 0.6 has broken down, and isn't counted, for the pair or for an atom. CCSD(T) also needs the same Hartree–Fock determinant in both bases. So under 100 eV it isn't given where a jump in the difference between their MP2 correlation energies suggests otherwise, as at about 0.2% of points. MP2 and CCSD(T) correlate all 14 electrons.", "formulas": "ZBL, Kr–C and Molière aren't calculations of this pair. They're the general screened Coulomb formulas that simulators of sputtering and implantation use, with the last two on Firsov's screening length, as in SDTrimSP's manual (Mutzke et al., report IPP 2019-02).", "numerical_checks": "A sample of 89 pairs was searched again, about twice as widely. Atoms with open d shells are the hardest to search, and there is one such atom in 39 of those pairs, and two in 14. Of the sample's 1845 distances, the second search was over 0.05 eV lower at 5 (at worst by 0.08 eV, for Mg–La at 2.2 Å, or 4% of its energy of 2.11 eV), and the first at 4 (at worst by 0.12 eV, for Br–Zr at 2 Å, or 7.1% of its energy of -1.67 eV). At 24 test geometries of 12 pairs, a much finer grid, exact integrals on the same density, and dropping fewer nearly dependent functions each moved r²SCAN's repulsion by at most 0.004 eV, and at most 0.7%.", "lab_check": "This sort of pair hasn't been checked against measurements, which we have only for pairs of noble gases. Pairs of noble gases missed our check against 26 curves of 14 pairs, which were fitted to the scattering of fast beams between 1954 and 1974, and mostly come from one review (Leonas, Sov. Phys. Usp. 15, 266 (1973)). At the middles of those curves, from 0.4 to 78 eV, r²SCAN's closest approach is off by a mean 5.4% (the mark was 5%, the signed mean is +3.7% and the worst 13%), CCSD(T)'s by 5.4% and the ZBL formula's by 9.7%. In its changes between pairs, of a mean 0.61 Å, r²SCAN is off by 21% (the mark was a third), with the right sign in 219 of the 222 over 0.1 Å.", "free_atoms_in_r²SCAN": {"He": {"spin": 0, "highest_filled_level_eV": -16.54}, "Mg": {"spin": 0, "highest_filled_level_eV": -4.82}}, "energies_eV": [{"distance_Å": 0.05, "r²SCAN": 5043.3, "LDA": 5044.4, "PBE0": 5043.6, "ωB97M-V": 5044.0, "Hartree–Fock": 5044.1, "MP2": 5043.8, "CCSD(T)": 5043.7, "ZBL": 4970.1, "Kr–C": 5191.2, "Molière": 4946.0}, {"distance_Å": 0.07, "r²SCAN": 3249.6, "LDA": 3249.9, "PBE0": 3249.9, "ωB97M-V": 3250.6, "Hartree–Fock": 3250.5, "MP2": 3250.3, "CCSD(T)": 3250.2, "ZBL": 3168.8, "Kr–C": 3341.5, "Molière": 3177.7}, {"distance_Å": 0.1, "r²SCAN": 1966.9, "LDA": 1966.7, "PBE0": 1967.2, "ωB97M-V": 1968.0, "Hartree–Fock": 1967.8, "MP2": 1967.7, "CCSD(T)": 1967.6, "ZBL": 1896.4, "Kr–C": 2020.8, "Molière": 1924.6}, {"distance_Å": 0.125, "r²SCAN": 1396.2, "LDA": 1395.8, "PBE0": 1396.4, "ωB97M-V": 1397.0, "Hartree–Fock": 1396.8, "MP2": 1396.8, "CCSD(T)": 1396.6, "ZBL": 1344.2, "Kr–C": 1442.7, "Molière": 1376.8}, {"distance_Å": 0.15, "r²SCAN": 1032.3, "LDA": 1031.9, "PBE0": 1032.4, "ωB97M-V": 1032.9, "Hartree–Fock": 1032.6, "MP2": 1032.7, "CCSD(T)": 1032.5, "ZBL": 999.1, "Kr–C": 1079.9, "Molière": 1032.3}, {"distance_Å": 0.2, "r²SCAN": 612.8, "LDA": 612.5, "PBE0": 612.8, "ωB97M-V": 613.3, "Hartree–Fock": 612.8, "MP2": 613.0, "CCSD(T)": 612.9, "ZBL": 604.8, "Kr–C": 664.1, "Molière": 636.3}, {"distance_Å": 0.25, "r²SCAN": 395.3, "LDA": 394.8, "PBE0": 395.2, "ωB97M-V": 395.7, "Hartree–Fock": 395.2, "MP2": 395.4, "CCSD(T)": 395.3, "ZBL": 396.1, "Kr–C": 443.2, "Molière": 425.8}, {"distance_Å": 0.3, "r²SCAN": 273.1, "LDA": 272.3, "PBE0": 272.8, "ωB97M-V": 273.4, "Hartree–Fock": 272.9, "MP2": 273.1, "CCSD(T)": 273.1, "ZBL": 273.2, "Kr–C": 312.0, "Molière": 301.5}, {"distance_Å": 0.35, "r²SCAN": 200.1, "LDA": 199.1, "PBE0": 199.8, "ωB97M-V": 200.3, "Hartree–Fock": 200.1, "MP2": 200.2, "CCSD(T)": 200.1, "ZBL": 195.5, "Kr–C": 228.2, "Molière": 222.6}, {"distance_Å": 0.4, "r²SCAN": 153.8, "LDA": 152.6, "PBE0": 153.6, "ωB97M-V": 154.1, "Hartree–Fock": 154.2, "MP2": 154.1, "CCSD(T)": 154.0, "ZBL": 143.9, "Kr–C": 171.7, "Molière": 169.7}, {"distance_Å": 0.45, "r²SCAN": 122.3, "LDA": 120.7, "PBE0": 122.1, "ωB97M-V": 122.3, "Hartree–Fock": 123.1, "MP2": 122.6, "CCSD(T)": 122.4, "ZBL": 108.4, "Kr–C": 132.0, "Molière": 132.7}, {"distance_Å": 0.5, "r²SCAN": 98.36, "LDA": 96.79, "PBE0": 98.21, "ωB97M-V": 98.43, "Hartree–Fock": 99.81, "MP2": 98.84, "CCSD(T)": 98.66, "ZBL": 83.21, "Kr–C": 103.2, "Molière": 105.9}, {"distance_Å": 0.6, "r²SCAN": 63.59, "LDA": 62.37, "PBE0": 63.48, "ωB97M-V": 63.66, "Hartree–Fock": 64.85, "MP2": 63.92, "CCSD(T)": 63.82, "ZBL": 51.34, "Kr–C": 65.8, "Molière": 70.57}, {"distance_Å": 0.7, "r²SCAN": 40.65, "LDA": 39.78, "PBE0": 40.54, "ωB97M-V": 40.69, "Hartree–Fock": 41.4, "MP2": 40.76, "CCSD(T)": 40.69, "ZBL": 33.23, "Kr–C": 43.74, "Molière": 49.16}, {"distance_Å": 0.8, "r²SCAN": 25.96, "LDA": 25.34, "PBE0": 25.88, "ωB97M-V": 26.01, "Hartree–Fock": 26.41, "MP2": 25.96, "CCSD(T)": 25.9, "ZBL": 22.32, "Kr–C": 30.04, "Molière": 35.3}, {"distance_Å": 0.9, "r²SCAN": 16.72, "LDA": 16.27, "PBE0": 16.68, "ωB97M-V": 16.79, "Hartree–Fock": 17.01, "MP2": 16.69, "CCSD(T)": 16.63, "ZBL": 15.43, "Kr–C": 21.18, "Molière": 25.89}, {"distance_Å": 1.0, "r²SCAN": 10.95, "LDA": 10.6, "PBE0": 10.93, "ωB97M-V": 11.03, "Hartree–Fock": 11.15, "MP2": 10.91, "CCSD(T)": 10.85, "ZBL": 10.92, "Kr–C": 15.26, "Molière": 19.29}, {"distance_Å": 1.1, "r²SCAN": 7.333, "LDA": 7.058, "PBE0": 7.326, "ωB97M-V": 7.426, "Hartree–Fock": 7.488, "MP2": 7.31, "CCSD(T)": 7.25, "ZBL": 7.87, "Kr–C": 11.2, "Molière": 14.55}, {"distance_Å": 1.2, "r²SCAN": 5.054, "LDA": 4.828, "PBE0": 5.059, "ωB97M-V": 5.15, "Hartree–Fock": 5.191, "MP2": 5.048, "CCSD(T)": 4.99, "ZBL": 5.763, "Kr–C": 8.345, "Molière": 11.08}, {"distance_Å": 1.3, "r²SCAN": 3.602, "LDA": 3.407, "PBE0": 3.611, "ωB97M-V": 3.694, "Hartree–Fock": 3.732, "MP2": 3.612, "CCSD(T)": 3.557, "ZBL": 4.276, "Kr–C": 6.302, "Molière": 8.498}, {"distance_Å": 1.4, "r²SCAN": 2.659, "LDA": 2.485, "PBE0": 2.669, "ωB97M-V": 2.742, "Hartree–Fock": 2.789, "MP2": 2.683, "CCSD(T)": 2.632, "ZBL": 3.21, "Kr–C": 4.813, "Molière": 6.56}, {"distance_Å": 1.5, "r²SCAN": 2.03, "LDA": 1.867, "PBE0": 2.036, "ωB97M-V": 2.1, "Hartree–Fock": 2.162, "MP2": 2.064, "CCSD(T)": 2.018, "ZBL": 2.435, "Kr–C": 3.711, "Molière": 5.092}, {"distance_Å": 1.6, "r²SCAN": 1.596, "LDA": 1.437, "PBE0": 1.595, "ωB97M-V": 1.65, "Hartree–Fock": 1.727, "MP2": 1.634, "CCSD(T)": 1.594, "ZBL": 1.864, "Kr–C": 2.884, "Molière": 3.97}, {"distance_Å": 1.8, "r²SCAN": 1.049, "LDA": 0.891, "PBE0": 1.029, "ωB97M-V": 1.067, "Hartree–Fock": 1.17, "MP2": 1.083, "CCSD(T)": 1.054, "ZBL": 1.12, "Kr–C": 1.778, "Molière": 2.441}, {"distance_Å": 2.0, "r²SCAN": 0.719, "LDA": 0.562, "PBE0": 0.682, "ωB97M-V": 0.705, "Hartree–Fock": 0.818, "MP2": 0.737, "CCSD(T)": 0.719, "ZBL": 0.693, "Kr–C": 1.119, "Molière": 1.52}, {"distance_Å": 2.2, "r²SCAN": 0.498, "LDA": 0.349, "PBE0": 0.45, "ωB97M-V": 0.461, "Hartree–Fock": 0.571, "MP2": 0.499, "CCSD(T)": 0.488, "ZBL": 0.441, "Kr–C": 0.716, "Molière": 0.956}, {"distance_Å": 2.4, "r²SCAN": 0.341, "LDA": 0.209, "PBE0": 0.292, "ωB97M-V": 0.296, "Hartree–Fock": 0.392, "MP2": 0.331, "CCSD(T)": 0.325, "ZBL": 0.287, "Kr–C": 0.463, "Molière": 0.606}, {"distance_Å": 2.6, "r²SCAN": 0.23, "LDA": 0.118, "PBE0": 0.184, "ωB97M-V": 0.185, "Hartree–Fock": 0.265, "MP2": 0.215, "CCSD(T)": 0.211, "ZBL": 0.191, "Kr–C": 0.303, "Molière": 0.387}, {"distance_Å": 2.8, "r²SCAN": 0.152, "LDA": 0.062, "PBE0": 0.113, "ωB97M-V": 0.113, "Hartree–Fock": 0.176, "MP2": 0.136, "CCSD(T)": 0.134, "ZBL": 0.129, "Kr–C": 0.199, "Molière": 0.249}, {"distance_Å": 3.0, "r²SCAN": 0.1, "LDA": 0.028, "PBE0": 0.067, "ωB97M-V": 0.067, "Hartree–Fock": 0.116, "MP2": 0.084, "CCSD(T)": 0.083, "ZBL": 0.089, "Kr–C": 0.132, "Molière": 0.161}, {"distance_Å": 3.25, "r²SCAN": 0.059, "LDA": 0.006, "PBE0": 0.033, "ωB97M-V": 0.033, "Hartree–Fock": 0.067, "MP2": 0.044, "CCSD(T)": 0.044, "ZBL": 0.057, "Kr–C": 0.079, "Molière": 0.094}], "closest_approach": {"about": "The turning point of a head-on collision with that energy in the centre-of-mass frame, by interpolating each method's energies.", "values": [{"energy_eV": 1, "distance_Å": {"r²SCAN": 1.824, "LDA": 1.75, "PBE0": 1.814, "ωB97M-V": 1.831, "Hartree–Fock": 1.886, "MP2": 1.841, "CCSD(T)": 1.827, "ZBL": 1.846, "Kr–C": 2.05, "Molière": 2.18}, "formulas'_errors_in_%_of_r²SCAN's_distance": {"ZBL": 1.2, "Kr–C": 12.4, "Molière": 19.5}, "of_the_methods_but_Hartree–Fock": {"spread_in_%_of_r²SCAN's_distance": 4.9, "against_ZBL": "all stop the atoms closer together"}}, {"energy_eV": 3, "distance_Å": {"r²SCAN": 1.359, "LDA": 1.339, "PBE0": 1.36, "ωB97M-V": 1.369, "Hartree–Fock": 1.374, "MP2": 1.361, "CCSD(T)": 1.355, "ZBL": 1.424, "Kr–C": 1.584, "Molière": 1.714}, "formulas'_errors_in_%_of_r²SCAN's_distance": {"ZBL": 4.8, "Kr–C": 16.6, "Molière": 26.2}, "of_the_methods_but_Hartree–Fock": {"spread_in_%_of_r²SCAN's_distance": 2.2, "against_ZBL": "all stop the atoms closer together"}}, {"energy_eV": 10, "distance_Å": {"r²SCAN": 1.022, "LDA": 1.014, "PBE0": 1.022, "ωB97M-V": 1.024, "Hartree–Fock": 1.027, "MP2": 1.021, "CCSD(T)": 1.02, "ZBL": 1.026, "Kr–C": 1.138, "Molière": 1.238}, "formulas'_errors_in_%_of_r²SCAN's_distance": {"ZBL": 0.4, "Kr–C": 11.3, "Molière": 21.2}, "of_the_methods_but_Hartree–Fock": {"spread_in_%_of_r²SCAN's_distance": 1.0, "against_ZBL": "all stop the atoms closer together"}}, {"energy_eV": 30, "distance_Å": {"r²SCAN": 0.768, "LDA": 0.762, "PBE0": 0.767, "ωB97M-V": 0.768, "Hartree–Fock": 0.771, "MP2": 0.768, "CCSD(T)": 0.767, "ZBL": 0.725, "Kr–C": 0.8, "Molière": 0.852}, "formulas'_errors_in_%_of_r²SCAN's_distance": {"ZBL": -5.6, "Kr–C": 4.3, "Molière": 11.0}, "of_the_methods_but_Hartree–Fock": {"spread_in_%_of_r²SCAN's_distance": 0.7, "against_ZBL": "all stop the atoms farther apart"}}, {"energy_eV": 100, "distance_Å": {"r²SCAN": 0.4962, "LDA": 0.4926, "PBE0": 0.4959, "ωB97M-V": 0.4964, "Hartree–Fock": 0.4996, "MP2": 0.4973, "CCSD(T)": 0.4969, "ZBL": 0.4649, "Kr–C": 0.507, "Molière": 0.513}, "formulas'_errors_in_%_of_r²SCAN's_distance": {"ZBL": -6.3, "Kr–C": 2.1, "Molière": 3.4}, "of_the_methods_but_Hartree–Fock": {"spread_in_%_of_r²SCAN's_distance": 0.9, "against_ZBL": "all stop the atoms farther apart"}}, {"energy_eV": 300, "distance_Å": {"r²SCAN": 0.2864, "LDA": 0.2861, "PBE0": 0.2863, "ωB97M-V": 0.2866, "Hartree–Fock": 0.2864, "MP2": 0.2864, "CCSD(T)": 0.2864, "ZBL": 0.2868, "Kr–C": 0.306, "Molière": 0.3008}, "formulas'_errors_in_%_of_r²SCAN's_distance": {"ZBL": 0.1, "Kr–C": 6.8, "Molière": 5.0}, "of_the_methods_but_Hartree–Fock": {"spread_in_%_of_r²SCAN's_distance": 0.2, "against_ZBL": "all stop the atoms closer together"}}, {"energy_eV": 1000, "distance_Å": {"r²SCAN": 0.1528, "LDA": 0.1527, "PBE0": 0.1528, "ωB97M-V": 0.1528, "Hartree–Fock": 0.1528, "MP2": 0.1528, "CCSD(T)": 0.1528, "ZBL": 0.1499, "Kr–C": 0.1572, "Molière": 0.153}, "formulas'_errors_in_%_of_r²SCAN's_distance": {"ZBL": -1.9, "Kr–C": 2.9, "Molière": 0.1}, "of_the_methods_but_Hartree–Fock": {"spread_in_%_of_r²SCAN's_distance": 0.1, "against_ZBL": "all stop the atoms farther apart"}}, {"energy_eV": 3000, "distance_Å": {"r²SCAN": 0.0742, "LDA": 0.0742, "PBE0": 0.0742, "ωB97M-V": 0.0743, "Hartree–Fock": 0.0742, "MP2": 0.0742, "CCSD(T)": 0.0742, "ZBL": 0.0728, "Kr–C": 0.0757, "Molière": 0.073}, "formulas'_errors_in_%_of_r²SCAN's_distance": {"ZBL": -1.9, "Kr–C": 2.0, "Molière": -1.6}, "of_the_methods_but_Hartree–Fock": {"spread_in_%_of_r²SCAN's_distance": 0.0, "against_ZBL": "all stop the atoms farther apart"}}]}, "momentum_transfer_cross_section": {"about": "The classical scattering integral of 1 − cos θ over the impact area, at that energy in the centre-of-mass frame, by our own quadrature. A calculated curve counts only where it's positive, so the pair's attraction is left out. The nuclear stopping is the energy that the moving atom loses to one at rest, integrated over the impact area, and so is that area times half its loss in a head-on collision. It's for the elements' mean masses, and leaves out electronic stopping.", "values": [{"energy_eV": 100, "area_Å²": {"r²SCAN": 1.08, "LDA": 1.06, "PBE0": 1.08, "ωB97M-V": 1.08, "Hartree–Fock": 1.09, "MP2": 1.08, "CCSD(T)": 1.08, "ZBL": 0.93, "Kr–C": 1.12, "Molière": 1.21}, "formulas'_errors_in_%_of_r²SCAN's_area": {"ZBL": -13.7, "Kr–C": 4.0, "Molière": 12.0}, "nuclear_stopping": {"He on Mg": {"energy_in_the_laboratory_eV": 116, "eV_Å²": {"r²SCAN": 30.5, "ZBL": 26.3}}, "Mg on He": {"energy_in_the_laboratory_eV": 707, "eV_Å²": {"r²SCAN": 185.0, "ZBL": 160.0}}}}, {"energy_eV": 300, "area_Å²": {"r²SCAN": 0.407, "LDA": 0.404, "PBE0": 0.406, "ωB97M-V": 0.407, "Hartree–Fock": 0.409, "MP2": 0.408, "CCSD(T)": 0.407, "ZBL": 0.383, "Kr–C": 0.447, "Molière": 0.446}, "formulas'_errors_in_%_of_r²SCAN's_area": {"ZBL": -5.8, "Kr–C": 9.8, "Molière": 9.6}, "nuclear_stopping": {"He on Mg": {"energy_in_the_laboratory_eV": 349, "eV_Å²": {"r²SCAN": 34.5, "ZBL": 32.5}}, "Mg on He": {"energy_in_the_laboratory_eV": 2122, "eV_Å²": {"r²SCAN": 210.0, "ZBL": 197.0}}}}, {"energy_eV": 1000, "area_Å²": {"r²SCAN": 0.122, "LDA": 0.122, "PBE0": 0.122, "ωB97M-V": 0.122, "Hartree–Fock": 0.122, "MP2": 0.122, "CCSD(T)": 0.122, "ZBL": 0.12, "Kr–C": 0.134, "Molière": 0.129}, "formulas'_errors_in_%_of_r²SCAN's_area": {"ZBL": -2.1, "Kr–C": 9.6, "Molière": 5.2}, "nuclear_stopping": {"He on Mg": {"energy_in_the_laboratory_eV": 1165, "eV_Å²": {"r²SCAN": 34.6, "ZBL": 33.8}}, "Mg on He": {"energy_in_the_laboratory_eV": 7072, "eV_Å²": {"r²SCAN": 210.0, "ZBL": 205.0}}}}, {"energy_eV": 3000, "area_Å²": {"r²SCAN": 0.0347, "LDA": 0.0346, "PBE0": 0.0347, "ωB97M-V": 0.0347, "Hartree–Fock": 0.0347, "MP2": 0.0347, "CCSD(T)": 0.0347, "ZBL": 0.0333, "Kr–C": 0.0366, "Molière": 0.0344}, "formulas'_errors_in_%_of_r²SCAN's_area": {"ZBL": -3.9, "Kr–C": 5.5, "Molière": -0.6}, "nuclear_stopping": {"He on Mg": {"energy_in_the_laboratory_eV": 3494, "eV_Å²": {"r²SCAN": 29.4, "ZBL": 28.3}}, "Mg on He": {"energy_in_the_laboratory_eV": 21217, "eV_Å²": {"r²SCAN": 179.0, "ZBL": 172.0}}}}]}, "electronic_states": {"about": "In r²SCAN. The screening is the energy as a share of the bare nuclei's repulsion. The spin is the excess of electrons with one spin over those with the other, or 2S. Where S² is well over S(S + 1), the determinant mixes several spin states, and its spin needn't be the true ground state's. Other methods' spins are given where their lowest configuration's differs. A dipole is positive if the second atom's end is. The next configuration's energy is over the lowest's, and is given only where one that was run lies within 1 eV. It has to differ in its numbers of σ, π, δ or φ electrons, or of doubly filled orbitals.", "values": [{"distance_Å": 0.05, "screening": 0.73, "electrons": "9 σ, 5 π", "spin": 2, "S²": 2.01, "highest_filled_level_eV": -4.94, "dipole_D": 0.0, "next_configuration_eV": 0.56, "starts_tried": 11}, {"distance_Å": 0.07, "screening": 0.658, "electrons": "9 σ, 5 π", "spin": 2, "S²": 2.01, "highest_filled_level_eV": -4.87, "dipole_D": 0.07, "next_configuration_eV": 0.73, "starts_tried": 12}, {"distance_Å": 0.1, "screening": 0.569, "electrons": "9 σ, 5 π", "spin": 2, "S²": 2.01, "highest_filled_level_eV": -4.69, "dipole_D": 0.15, "spin_in_other_methods": {"LDA": 0, "ωB97M-V": 0, "CCSD(T)": 0}, "next_configuration_eV": 0.42, "starts_tried": 12}, {"distance_Å": 0.125, "screening": 0.505, "electrons": "9 σ, 5 π", "spin": 2, "S²": 2.01, "highest_filled_level_eV": -4.55, "dipole_D": 0.1, "spin_in_other_methods": {"LDA": 0, "ωB97M-V": 0, "CCSD(T)": 0}, "next_configuration_eV": 0.34, "starts_tried": 10}, {"distance_Å": 0.15, "screening": 0.448, "electrons": "9 σ, 5 π", "spin": 2, "S²": 2.01, "highest_filled_level_eV": -4.45, "dipole_D": -0.01, "spin_in_other_methods": {"LDA": 0, "ωB97M-V": 0, "CCSD(T)": 0}, "next_configuration_eV": 0.35, "starts_tried": 10}, {"distance_Å": 0.2, "screening": 0.355, "electrons": "9 σ, 5 π", "spin": 2, "S²": 2.01, "highest_filled_level_eV": -4.34, "dipole_D": -0.21, "spin_in_other_methods": {"ωB97M-V": 0, "CCSD(T)": 0}, "next_configuration_eV": 0.47, "starts_tried": 11}, {"distance_Å": 0.25, "screening": 0.286, "electrons": "9 σ, 5 π", "spin": 2, "S²": 2.01, "highest_filled_level_eV": -4.31, "dipole_D": -0.31, "next_configuration_eV": 0.59, "starts_tried": 11}, {"distance_Å": 0.3, "screening": 0.237, "electrons": "9 σ, 5 π", "spin": 2, "S²": 2.01, "highest_filled_level_eV": -4.3, "dipole_D": -0.31, "next_configuration_eV": 0.64, "starts_tried": 11}, {"distance_Å": 0.35, "screening": 0.203, "electrons": "9 σ, 5 π", "spin": 2, "S²": 2.01, "highest_filled_level_eV": -4.26, "dipole_D": -0.26, "next_configuration_eV": 0.6, "starts_tried": 11}, {"distance_Å": 0.4, "screening": 0.178, "electrons": "9 σ, 5 π", "spin": 2, "S²": 2.0, "highest_filled_level_eV": -4.14, "dipole_D": -0.2, "spin_in_other_methods": {"ωB97M-V": 0, "CCSD(T)": 0}, "next_configuration_eV": 0.41, "starts_tried": 11}, {"distance_Å": 0.45, "screening": 0.159, "electrons": "9 σ, 5 π", "spin": 2, "S²": 2.0, "highest_filled_level_eV": -3.9, "dipole_D": -0.19, "spin_in_other_methods": {"LDA": 0, "PBE0": 0, "ωB97M-V": 0, "MP2": 0, "CCSD(T)": 0}, "next_configuration_eV": 0.06, "starts_tried": 11}, {"distance_Å": 0.5, "screening": 0.142, "electrons": "10 σ, 4 π", "spin": 0, "S²": 0.0, "highest_filled_level_eV": -3.99, "dipole_D": -2.69, "spin_in_other_methods": {"Hartree–Fock": 2}, "next_configuration_eV": 0.33, "starts_tried": 10}, {"distance_Å": 0.6, "screening": 0.11, "electrons": "10 σ, 4 π", "spin": 0, "S²": 0.0, "highest_filled_level_eV": -4.07, "dipole_D": -2.92, "next_configuration_eV": 0.84, "starts_tried": 8}, {"distance_Å": 0.7, "screening": 0.0823, "electrons": "10 σ, 4 π", "spin": 0, "S²": 0.0, "highest_filled_level_eV": -4.08, "dipole_D": -3.03, "next_configuration_eV": 0.98, "starts_tried": 8}, {"distance_Å": 0.8, "screening": 0.0601, "electrons": "10 σ, 4 π", "spin": 0, "S²": 0.0, "highest_filled_level_eV": -4.05, "dipole_D": -3.19, "starts_tried": 8}, {"distance_Å": 0.9, "screening": 0.0435, "electrons": "10 σ, 4 π", "spin": 0, "S²": 0.0, "highest_filled_level_eV": -4.0, "dipole_D": -3.39, "next_configuration_eV": 0.99, "starts_tried": 8}, {"distance_Å": 1.0, "screening": 0.0317, "electrons": "10 σ, 4 π", "spin": 0, "S²": 0.0, "highest_filled_level_eV": -3.96, "dipole_D": -3.58, "next_configuration_eV": 0.99, "starts_tried": 8}, {"distance_Å": 1.1, "screening": 0.0233, "electrons": "10 σ, 4 π", "spin": 0, "S²": 0.0, "highest_filled_level_eV": -3.93, "dipole_D": -3.72, "starts_tried": 8}, {"distance_Å": 1.2, "screening": 0.0175, "electrons": "10 σ, 4 π", "spin": 0, "S²": 0.0, "highest_filled_level_eV": -3.92, "dipole_D": -3.78, "starts_tried": 8}, {"distance_Å": 1.3, "screening": 0.0135, "electrons": "10 σ, 4 π", "spin": 0, "S²": 0.0, "highest_filled_level_eV": -3.93, "dipole_D": -3.77, "starts_tried": 8}, {"distance_Å": 1.4, "screening": 0.0108, "electrons": "10 σ, 4 π", "spin": 0, "S²": 0.0, "highest_filled_level_eV": -3.96, "dipole_D": -3.68, "starts_tried": 7}, {"distance_Å": 1.5, "screening": 0.00881, "electrons": "10 σ, 4 π", "spin": 0, "S²": 0.0, "highest_filled_level_eV": -4.0, "dipole_D": -3.52, "starts_tried": 7}, {"distance_Å": 1.6, "screening": 0.00739, "electrons": "10 σ, 4 π", "spin": 0, "S²": 0.0, "highest_filled_level_eV": -4.05, "dipole_D": -3.31, "starts_tried": 7}, {"distance_Å": 1.8, "screening": 0.00546, "electrons": "10 σ, 4 π", "spin": 0, "S²": 0.0, "highest_filled_level_eV": -4.18, "dipole_D": -2.79, "starts_tried": 7}, {"distance_Å": 2.0, "screening": 0.00416, "electrons": "10 σ, 4 π", "spin": 0, "S²": 0.0, "highest_filled_level_eV": -4.31, "dipole_D": -2.24, "starts_tried": 7}, {"distance_Å": 2.2, "screening": 0.00317, "electrons": "10 σ, 4 π", "spin": 0, "S²": 0.0, "highest_filled_level_eV": -4.43, "dipole_D": -1.73, "starts_tried": 7}, {"distance_Å": 2.4, "screening": 0.00237, "electrons": "10 σ, 4 π", "spin": 0, "S²": 0.0, "highest_filled_level_eV": -4.53, "dipole_D": -1.29, "starts_tried": 7}, {"distance_Å": 2.6, "screening": 0.00173, "electrons": "10 σ, 4 π", "spin": 0, "S²": 0.0, "highest_filled_level_eV": -4.61, "dipole_D": -0.93, "starts_tried": 7}, {"distance_Å": 2.8, "screening": 0.00123, "electrons": "10 σ, 4 π", "spin": 0, "S²": 0.0, "highest_filled_level_eV": -4.67, "dipole_D": -0.67, "starts_tried": 8}, {"distance_Å": 3.0, "screening": 0.000864, "electrons": "10 σ, 4 π", "spin": 0, "S²": 0.0, "highest_filled_level_eV": -4.72, "dipole_D": -0.47, "starts_tried": 8}, {"distance_Å": 3.25, "screening": 0.000551, "electrons": "10 σ, 4 π", "spin": 0, "S²": 0.0, "highest_filled_level_eV": -4.75, "dipole_D": -0.31, "starts_tried": 7}]}, "convergence_with_the_basis": [{"distance_Å": 0.07, "r²SCAN_eV": {"double_zeta": 3251.6, "triple_zeta": 3249.6, "quadruple_zeta": 3249.4}, "triple_over_quadruple_in_%": 0.0}, {"distance_Å": 0.3, "r²SCAN_eV": {"double_zeta": 274.5, "triple_zeta": 273.1, "quadruple_zeta": 272.7}, "triple_over_quadruple_in_%": 0.1}, {"distance_Å": 0.8, "r²SCAN_eV": {"double_zeta": 26.07, "triple_zeta": 25.96, "quadruple_zeta": 25.95}, "triple_over_quadruple_in_%": 0.0}, {"distance_Å": 1.4, "r²SCAN_eV": {"double_zeta": 2.668, "triple_zeta": 2.659, "quadruple_zeta": 2.658}, "triple_over_quadruple_in_%": 0.1}], "against_VASP": {"about": "How close VASP's PAW files can come. These are other runs than those above: r²SCAN without spin and with Fermi smearing of 0.3 eV, for the pair and its atoms, so that both codes treat spin and occupations alike. The values are free energies. VASP had its PBE-made files, a cubic box of 11 Å and the stated cutoff. Its error is against PySCF with all electrons, and includes those of its frozen cores, its overlapping spheres, its cutoff and its box, and that of PySCF's basis. The box's reached 3.5% in tests with Cs, at 3 eV. VASP's error is given as a percentage only where the all-electron repulsion is over 3 eV. A null is a run that didn't converge or finish, as VASP's may not where its spheres overlap far.", "values": [{"distance_Å": 0.35, "all_electrons_eV": 200.2, "VASP_eV": {"He and Mg at 400 eV": 102.3, "He and Mg_pv at 500 eV": 277.8, "He_GW and Mg_sv_GW at 900 eV": 282.2}, "error_in_%": {"He and Mg at 400 eV": -48.9, "He and Mg_pv at 500 eV": 38.8, "He_GW and Mg_sv_GW at 900 eV": 41.0}}, {"distance_Å": 0.4, "all_electrons_eV": 153.9, "VASP_eV": {"He and Mg at 400 eV": 83.02, "He and Mg_pv at 500 eV": 209.0, "He_GW and Mg_sv_GW at 900 eV": 208.1}, "error_in_%": {"He and Mg at 400 eV": -46.0, "He and Mg_pv at 500 eV": 35.8, "He_GW and Mg_sv_GW at 900 eV": 35.3}}, {"distance_Å": 0.45, "all_electrons_eV": 122.1, "VASP_eV": {"He and Mg at 400 eV": 68.84, "He and Mg_pv at 500 eV": 158.4, "He_GW and Mg_sv_GW at 900 eV": 157.0}, "error_in_%": {"He and Mg at 400 eV": -43.6, "He and Mg_pv at 500 eV": 29.7, "He_GW and Mg_sv_GW at 900 eV": 28.5}}, {"distance_Å": 0.5, "all_electrons_eV": 98.24, "VASP_eV": {"He and Mg at 400 eV": 58.15, "He and Mg_pv at 500 eV": 120.6, "He_GW and Mg_sv_GW at 900 eV": 120.3}, "error_in_%": {"He and Mg at 400 eV": -40.8, "He and Mg_pv at 500 eV": 22.8, "He_GW and Mg_sv_GW at 900 eV": 22.4}}, {"distance_Å": 0.6, "all_electrons_eV": 63.54, "VASP_eV": {"He and Mg at 400 eV": 42.96, "He and Mg_pv at 500 eV": 70.73, "He_GW and Mg_sv_GW at 900 eV": 72.18}, "error_in_%": {"He and Mg at 400 eV": -32.4, "He and Mg_pv at 500 eV": 11.3, "He_GW and Mg_sv_GW at 900 eV": 13.6}}, {"distance_Å": 0.7, "all_electrons_eV": 40.61, "VASP_eV": {"He and Mg at 400 eV": 31.86, "He and Mg_pv at 500 eV": 42.44, "He_GW and Mg_sv_GW at 900 eV": 43.83}, "error_in_%": {"He and Mg at 400 eV": -21.5, "He and Mg_pv at 500 eV": 4.5, "He_GW and Mg_sv_GW at 900 eV": 7.9}}, {"distance_Å": 0.8, "all_electrons_eV": 25.92, "VASP_eV": {"He and Mg at 400 eV": 22.98, "He and Mg_pv at 500 eV": 26.36, "He_GW and Mg_sv_GW at 900 eV": 27.0}, "error_in_%": {"He and Mg at 400 eV": -11.3, "He and Mg_pv at 500 eV": 1.7, "He_GW and Mg_sv_GW at 900 eV": 4.2}}, {"distance_Å": 0.9, "all_electrons_eV": 16.68, "VASP_eV": {"He and Mg at 400 eV": 16.07, "He and Mg_pv at 500 eV": 16.92, "He_GW and Mg_sv_GW at 900 eV": 17.04}, "error_in_%": {"He and Mg at 400 eV": -3.7, "He and Mg_pv at 500 eV": 1.4, "He_GW and Mg_sv_GW at 900 eV": 2.2}}, {"distance_Å": 1.0, "all_electrons_eV": 10.91, "VASP_eV": {"He and Mg at 400 eV": 11.01, "He and Mg_pv at 500 eV": 11.12, "He_GW and Mg_sv_GW at 900 eV": 11.05}, "error_in_%": {"He and Mg at 400 eV": 0.9, "He and Mg_pv at 500 eV": 1.9, "He_GW and Mg_sv_GW at 900 eV": 1.3}}, {"distance_Å": 1.1, "all_electrons_eV": 7.293, "VASP_eV": {"He and Mg at 400 eV": 7.487, "He and Mg_pv at 500 eV": 7.451, "He_GW and Mg_sv_GW at 900 eV": 7.36}, "error_in_%": {"He and Mg at 400 eV": 2.7, "He and Mg_pv at 500 eV": 2.2, "He_GW and Mg_sv_GW at 900 eV": 0.9}}, {"distance_Å": 1.2, "all_electrons_eV": 5.018, "VASP_eV": {"He and Mg at 400 eV": 5.144, "He and Mg_pv at 500 eV": 5.109, "He_GW and Mg_sv_GW at 900 eV": 5.052}, "error_in_%": {"He and Mg at 400 eV": 2.5, "He and Mg_pv at 500 eV": 1.8, "He_GW and Mg_sv_GW at 900 eV": 0.7}}, {"distance_Å": 1.3, "all_electrons_eV": 3.57, "VASP_eV": {"He and Mg at 400 eV": 3.63, "He and Mg_pv at 500 eV": 3.624, "He_GW and Mg_sv_GW at 900 eV": 3.583}, "error_in_%": {"He and Mg at 400 eV": 1.7, "He and Mg_pv at 500 eV": 1.5, "He_GW and Mg_sv_GW at 900 eV": 0.4}}, {"distance_Å": 1.4, "all_electrons_eV": 2.632, "VASP_eV": {"He and Mg at 400 eV": 2.655, "He and Mg_pv at 500 eV": 2.659, "He_GW and Mg_sv_GW at 900 eV": 2.636}}]}, "run_times": ["a free atom's levels in PySCF, in r²SCAN and then Hartree–Fock, to choose its frozen core, 2 runs (1 atoms): 2 s each on 16 vCPUs (AMD EPYC).", "all-electron runs of a free atom in PySCF: a search of its configurations in r²SCAN, and then LDA, PBE0, ωB97M-V, Hartree–Fock, MP2 and CCSD(T), 2 runs (1 atoms): 6 to 51 s each on 16 vCPUs (AMD EPYC).", "all-electron runs of the pair at each distance in PySCF: a search of its configurations in r²SCAN, and then LDA, PBE0, ωB97M-V, Hartree–Fock, MP2 and CCSD(T) (2 atoms): 233 s on 16 vCPUs (AMD EPYC).", "a search of the pair's configurations, in all-electron Hartree–Fock in PySCF (2 atoms): 19 s on 16 vCPUs (AMD EPYC).", "all-electron r²SCAN single points without spin in PySCF, of the pair and its atoms (2 atoms): 17 s on 16 vCPUs (AMD EPYC)."]}